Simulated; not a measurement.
{"formula": "CaY4S7", "space_group": "Cm", "property": "large polarons", "method": {"name": "r²SCAN, by Fröhlich's model and Feynman's solution of it, from the band masses, the Born charges and the vibrations at Γ", "program": "dft", "known_error": "In our tests on six simple semiconductors and halides, the electrons' coupling lay within 20% of the value that follows from measurements in five (listed by Devreese, arXiv:cond-mat/0004497) and was half of it in CuCl (whose measured phonon we took from memory), and holes, edges of d or f bands and compounds of Pb, Bi or Po weren't tested."}, "notes": ["Masses are in electron masses, at the polar phonons' energy from each band edge, and α is the Fröhlich coupling. The model leaves out short-range forces, which can trap a carrier whatever its α.", "Here k is in the reciprocal vectors of the cell that is given.", "The remaining notes are on the crystal's structure and ground state.", "The gap in r²SCAN is typically 20 to 30% too narrow, by our tests."], "caution": "Some of these results are doubtful; see the notes after them.", "structure": {"cell": {"a": 12.869, "b": 3.837, "c": 11.657, "beta": 104.87}, "sites": [["Ca", "2a", 0, 0, 0], ["Y", "2a", 0.1199, 0, 0.4189], ["Y", "2a", 0.2278, 0, 0.8439], ["Y", "2a", 0.4252, 0, 0.6193], ["Y", "2a", 0.8138, 0, 0.2283], ["S", "2a", 0.0755, 0, 0.632], ["S", "2a", 0.1613, 0, 0.2073], ["S", "2a", 0.3682, 0, 0.0683], ["S", "2a", 0.4616, 0, 0.3711], ["S", "2a", 0.6067, 0, 0.9023], ["S", "2a", 0.7786, 0, 0.4724], ["S", "2a", 0.8505, 0, 0.7697]], "relaxed_in": "r²SCAN", "starting_structure": "a calculated one from the Alexandria database"}, "values": {"electron_frohlich_coupling": 2.26, "electron_polaron_binding_meV": 69, "electron_polaron_mass_m_e": 1.0, "hole_frohlich_coupling": 2.41, "hole_polaron_binding_meV": 79, "hole_polaron_mass_m_e": 1.5, "mean_longitudinal_polar_phonon_meV": 30}, "ground_state": {"method": "r²SCAN", "program": "dft", "energy_above_hull_meV_per_atom": 27, "magnetic_order": "none"}, "notes_on_the_results": {"notes": ["ε∞ is 6.02 and ε₀ is 21.8, and 1/ε∞ − 1/ε₀, as a mean over directions, is 0.118. The longitudinal polar modes that screen most lie between 7 and 45 meV. One mean stands for them only roughly.", "Electrons, at the zone-boundary point k = (1, 0, 0): the conductivity mass is 0.61, and α uses ⟨√m⟩² = 0.68. Summed over the polar modes, α is 2.26, and with a mean phonon of 29 meV the length √(ħ/2mω) is 13.8 Å. The polaron is bound by 68.7 meV, and its mass is 1.0. By direction and band, the masses run from about 0.35 to 1.6 or more, so one mass stands for them only roughly.", "Holes, at Γ: the conductivity mass is 0.71, and α uses ⟨√m⟩² = 0.92. Summed over the polar modes, α is 2.41, and with a mean phonon of 32 meV the length √(ħ/2mω) is 11.5 Å. The polaron is bound by 78.6 meV, and its mass is 1.5. With the band's anisotropy, the coupling is taken to add to the polaron's mass as α = 3.46 would in a round band. By direction and band, the masses run from about 0.30 to 2.6 or more, so one mass stands for them only roughly.", "With so narrow a calculated gap, ε∞ and a light band's mass can be far off, and the polarons' values with them."]}, "run_times": {"this_property": ["r²SCAN DFPT Γ-point phonons, permittivity and Born charges with their ground state (12 atoms, 80 k-points, further k-points of its own for the field's response): 48 s on 16 vCPUs (AMD EPYC).", "r²SCAN DFPT Γ-point phonons with their ground state (12 atoms, 225 k-points): 72 s on 16 vCPUs (AMD EPYC).", "r²SCAN single point with band energies, 2 runs (12 atoms, 36 k-points, bands at 105 k-points): 11 to 17 s each on 16 vCPUs.", "Together these used 39 vCPU-minutes."]}}